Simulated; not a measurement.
{"fragment": "Ni(NO)", "formula": "NiNO", "face": "δ-Ni₂Si(100)", "about": "Part of a network of reactions for the thermal atomic layer deposition of Ni2Si on itself. The slab was cut from the crystal at rev-vdW-DF2's lattice (a = 5.016, b = 3.715, c = 7.040 Å), and is 6.9 Å thick, with its lowest 44% of atoms held and Ni outermost. In rev-vdW-DF2 it had the lowest surface energy, by only 1 to 3%, of 57 endings of 9 low-index faces that aren't polar, each in its smallest cell, at chemical potentials midway between those of the film's equilibria with its two neighbouring solids. In rev-vdW-DF2's tests of this slab with Cl, CO and an adatom, a finer k-mesh than the energies' moved an energy of adsorption by up to 0.007 eV (0.5%), a wider cell (where the site was the same) by 0.009 eV (0.7%), and more held layers by 0.07 eV (5.0%), where the percentages are of those energies' mean size. The film is taken to be this form of the crystal, though it may grow in another, or be amorphous.", "method": "Plane-wave PAW DFT. rev-vdW-DF2 made the structures and vibrations, from starts that learned potentials proposed, and r²SCAN+rVV10, optB88-vdW and RPBE are single points on those structures. optB88-vdW is close kin to rev-vdW-DF2, so their agreement shows little, and RPBE has no dispersion, so it binds large fragments too weakly. A star marks what is adsorbed. Each fragment is alone in its cell on a clean face, where a film that grows is crowded and rough. Energies are electronic, with no zero-point energy unless they say so. The slab is Ni48Si24, with its lowest 32 atoms held, in a cell of 1.05 nm² by 22.5 Å, with a dipole correction. Its k-mesh is 2×2 shifted for structures and 3×3 for energies, which are extrapolated from a Gaussian smearing of 0.2 eV. Each energy had a search for lower electronic states. rev-vdW-DF2's also tested for a magnet, and the other methods have spin only where it found one. Free molecules and solids were relaxed in rev-vdW-DF2 too, in cells and meshes of their own, and each method has one cutoff for them and the slab. Atoms count as bonded within 1.22 times the sum of their covalent radii plus 0.1 Å, and hollows of different stacking aren't told apart. Wavenumbers are with the slab held still, so by the reduced mass the stretch of a bond to one of its atoms is too low, by up to about half where that atom is much the lighter.", "search": "The learned potential PET-MAD relaxed 48 starts, which were made by docking it at random sites. It then tried 32 changes to the lowest. Another learned potential relaxed 48 more starts. DFT relaxed 5 of the proposed structures.", "known_errors": ["Against 9 binding energies of H, O and small molecules on Ru, Rh and Ir, derived from measurements, the mean absolute error was 0.33 eV (29% of the mean size) in rev-vdW-DF2, 0.49 (43%) in r²SCAN+rVV10, 0.33 (29%) in optB88-vdW and 0.29 (25%) in RPBE. In rev-vdW-DF2, all of them were too strong. RPBE's error is mostly that of NH₃ and two alkanes, which it binds too weakly or not at all. In rev-vdW-DF2, 7 differences between them of over 0.2 eV (0.61 on average) were 25% off, and 100% had the right sign. So rev-vdW-DF2 missed our pass mark (0.2 eV and 25%, with differences under 50% off and 85% right in sign). Trends between faces are barely tested. No measured case had a halogen, a precursor or a large ligand, or was on Mo or a compound.", "In all 26 whole reactions that were checked against tabulated enthalpies (of metal halides, carbonyls and RuO₄), all four methods put the way from the gaseous precursor to the film too far uphill, by a mean 1.6 to 1.9 eV a molecule (47% to 57% of the mean size). Their spread doesn't show this error, and how it's shared among the steps is unknown.", "A random 75 early fragments were searched again, about three times as hard and from another seed. In rev-vdW-DF2 that found a state over 0.1 eV lower (3% of a mean formation energy) in 6 of them, by at most 0.8 eV. The larger ones among them had had about 50 to 65 starts on PET-MAD, where later ones have 112."], "formation_energy_eV": {"reaction": "Ni(solid) + NH3(g) + H2O(g) → Ni(NO)* + 2.5 H2(g)", "rev-vdW-DF2": 2.01, "r²SCAN+rVV10": 2.35, "optB88-vdW": 1.95, "RPBE": 2.17, "range": "0.40 eV, 19% of their mean size (0.40 eV without RPBE)", "signs": "agree"}, "in_rev-vdW-DF2": {"bonded": "Ni to 4 Ni and 3 Si", "bonds_to_the_slab_Å": {"Ni1–Si(s)": [2.37, 2.37, 2.83], "Ni1–Ni(s)": [2.45, 2.6, 2.6, 2.72]}, "own_bonds_Å": {"Ni1–N2": 1.66, "N2–O3": 1.16}, "bader_charge_e": -0.03, "bader_charges_e": {"Ni1": 0.2, "N2": 0.12, "O3": -0.35}, "work_function_eV": {"clean": 4.95, "with_it": 4.88}, "d_band_centre_of_the_bonded_atoms_when_clean_eV": -1.72, "largest_move_of_a_slab_atom_Å": 0.17, "wavenumbers_cm-1": "31 31 97 157 171 291 302 576 1822", "poses_and_their_eV_above_it_on_the_structures_mesh": [["Ni to 4 Ni and 3 Si", 0.0], ["Ni to 4 Ni and 2 Si; N to 1 Ni", 0.19], ["Ni to 4 Ni and 2 Si; O to 1 Ni", 0.3], ["Ni to 3 Ni and 2 Si; N to 1 Ni; O to 1 Ni", 0.39]], "structure_Å": "Ni1 0.00 0.00 0.48; N2 -0.13 -0.14 2.13; O3 -0.30 -0.32 3.27; Ni(s) -0.23 -0.24 -1.95; Ni(s) 1.43 1.51 -1.27; Si(s) -1.84 -1.94 -0.46; Si(s) 2.00 -0.66 -0.60; Si(s) -0.77 1.96 -0.60; Ni(s) 0.37 -2.30 -0.68; Ni(s) -2.31 0.25 -0.68"}, "run_times": ["a search for a fragment's poses with the learned potential PET-MAD (75 atoms): 166 s on 16 vCPUs (AMD EPYC).", "relaxations with a learned potential, and not DFT (75 atoms): 8 s on one shared H100.", "rev-vdW-DF2 relaxation of a slab, 6 runs (72 to 75 atoms): 23 to 259 s each on 16 vCPUs (AMD EPYC, Intel Xeon).", "rev-vdW-DF2 single point on a slab, with a search for lower electronic states, 3 runs (72 to 75 atoms): 21 to 209 s each on 16 vCPUs (AMD EPYC).", "r²SCAN+rVV10 single point on a slab, with a search for lower electronic states, 2 runs (72 to 75 atoms): 89 to 115 s each on 16 vCPUs (AMD EPYC).", "optB88-vdW single point on a slab, with a search for lower electronic states, 2 runs (72 to 75 atoms): 32 to 109 s each on 16 vCPUs (AMD EPYC, Intel Xeon).", "RPBE single point on a slab, with a search for lower electronic states, 2 runs (72 to 75 atoms): 26 to 27 s each on 16 vCPUs (AMD EPYC).", "rev-vdW-DF2 force constants of an adsorbate by finite differences in the DFT code (75 atoms): 707 s on 16 vCPUs (Intel Xeon)."]}